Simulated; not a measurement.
{"formula": "Fe6GaSi", "space_group": "P4/mmm", "property": "magnetic ground state among collinear orders", "method": {"name": "r²SCAN", "program": "dft", "known_error": "On metals of V to Ni other than oxides and halides in our tests, it told rightly whether a magnet has a net moment or is an antiferromagnet in 82 of 96, made strong magnets' net moments 14% too large on average, and gave moments to 13 of 22 that have no magnetic order. Its competing phases and elements may have used one too. Put on one zero, their energies agreed within 0.13 meV per atom in nine of ten, but about one magnetic run in fifty ended in another state."}, "notes": ["The moments are spins alone, and a site's is that within a sphere whose radius is about 0.4 of its atom's shortest bond.", "A label such as Fe1 counts that element's sites, in the structure's order.", "The polarisation is averaged over about 0.1 eV.", "Moments that are too large can reverse the polarisation's sign, as they do in iron.", "r²SCAN puts the magnetic metals Cr, Fe and Co too low in energy beside many of their compounds, so one that has been made can seem unstable, most of all where that element is among its competing phases.", "In our tests r²SCAN made most magnetic metals' net moments too large, a few by over half. A weak moment can be several times too large, and even a large one may not be real."], "caution": "Some of these results are doubtful; see the notes after them.", "structure": {"cell": {"a": 3.613, "c": 7.225}, "sites": [["Fe", "1a", 0, 0, 0], ["Fe", "1b", 0, 0, 0.5], ["Fe", "4i", 0, 0.5, 0.2554], ["Ga", "1c", 0.5, 0.5, 0], ["Si", "1d", 0.5, 0.5, 0.5]], "relaxed_in": "r²SCAN", "starting_structure": "a guess, made by putting other elements into another crystal's structure, and relaxing or resizing it with learned potentials"}, "values": {"magnetic_order": "ferromagnetic", "kind_of_order_is_decided_in_this_method": true, "net_moment_μB_per_formula_unit": 14.55, "magnetisation_T": 1.8, "site_moments_μB": {"Fe1": 2.65, "Fe2": 2.53, "Fe3": 2.58, "Ga": -0.16, "Si": -0.18}, "spin_polarisation_at_fermi_level_percent": 31, "list_of_orders": [{"order": "parallel spins", "energy_meV_per_magnetic_atom": 0}, {"order": "spins opposed in half of the Fe2–Fe3 pairs at 2.53 Å and none of the Fe1–Fe3 pairs at 2.58 Å", "energy_meV_per_magnetic_atom": 82}, {"order": "spins opposed in none of the Fe2–Fe3 pairs at 2.53 Å and half of the Fe1–Fe3 pairs at 2.58 Å", "energy_meV_per_magnetic_atom": 98}, {"order": "spins opposed in all of the Fe2–Fe3 pairs at 2.53 Å and none of the Fe1–Fe3 pairs at 2.58 Å", "energy_meV_per_magnetic_atom": 149}]}, "ground_state": {"method": "r²SCAN", "program": "dft", "energy_above_hull_meV_per_atom": 2}, "notes_on_the_results": {"notes": ["By their coarse meshes of k-points, the list's energies can be several meV off.", "Learned potentials relaxed some other structures of this formula and put them higher, and DFT didn't calculate them, so one may still be lower.", "This is the lowest state found from 18 collinear starts. The list's distances and energies, per Fe, are from rougher runs with fewer k-points, on the structure relaxed from parallel spins. With the two compared states relaxed and with the full k-points, the best other state of short period lies 121 meV per Fe higher. An order that turns over less often, as with two layers up and two down, lies closer to parallel spins, at +75 meV per Fe with the full k-points, but isn't counted as the best other state. At least one more order whose period is longer than the shortest in its direction lies closer too, and isn't counted either. The list leaves out further states, from +169 up."]}}